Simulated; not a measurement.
{"material": "amorphous SiO₂/largely crystalline HfO₂ with an oxide layer of 50% La and 50% Sc", "family": "dipole layers between amorphous silica and largely crystalline hafnia", "design": {"dopant": "La", "codopant": "Sc", "share": 50}, "added_cations_1e14_per_cm2": {"La": 3.63, "Sc": 3.63}, "method": "Learned potentials made this structure. NEP89 quenched the two films, and PET-MAD relaxed them, and then, with every mass set to 25 u, melted the middle of the stack at 5000 K, held it at 3200 K for 4.5 ps, cooled it to 1400 K in 9 ps and then to 100 K, and relaxed it. r²SCAN at 500 eV (PAW, Γ point, dipole correction) then relaxed it for up to 12 steps, towards 0.12 eV/Å. Atoms tagged 0 stayed where the potentials put them, and those tagged 2 moved as one body. The undoped stacks' and crystalline oxides' values were calculated beforehand in the DFT code, with the same PAW files. A threshold shift is the vacuum step of a blank, which is the same stack with a layer of HfO₂, less this stack's.", "check_against_measurements": "This method missed its check: for six elements, differences between mean shifts were 0.32 V off, where 0.25 was allowed and predicting no change gives 0.44. That supports a large change's direction, and not its size. The other quantities are unchecked. Measured with Sc alone, in other stacks: −0.05 V for a whole film of its oxide, with fixed charge taken out (Adachi et al., ECS Transactions 11(4), 157, 2007).", "limits": "There is no silicon channel, gate metal or fixed charge, and the layer was put at the interface by hand. The potentials have no explicit long-range electrostatics. PET-MAD's energies favour large dipoles more than r²SCAN's do, so it probably exaggerates differences between layers. The slab's free faces can set its gap. The melt's height is fixed by an assumed volume for each oxide, which the added thickness mostly repeats.", "note": "This is one small glass. Its step scatters from glass to glass by 0.6 to 1.2 V, depending on the layer, so only the mean of many is a prediction. A state's shares are as the DFT code divides it among the atoms, and another division would give other shares.", "zero_of_the_shifts": "The blank only adds HfO₂ to HfO₂, which should shift nothing, yet its vacuum step lies 0.26 ± 0.05 V from that of the stack with no layer, for an unknown cause. So the zero of these shifts is unsure by about that much, and those from the blank were mostly more negative than the measured ones.", "threshold_shift_of_all_cells_V": {"mean": -0.437, "standard_error": 0.065, "cells": 128, "mean_from_the_stack_with_no_layer": -0.172}, "r2SCAN": {"vacuum_step_hafnia_less_silica_eV": -1.858, "slab_gap_eV": 4.041, "highest_filled_state_shares": {"Si": 0.03, "O": 0.95, "Hf": 0.0, "La": 0.01, "Sc": 0.01}, "lowest_empty_state_shares": {"Si": 0.0, "O": 0.4, "Hf": 0.6, "La": 0.0, "Sc": 0.0}, "threshold_shift_V": 0.466, "largest_force_left_eV_per_angstrom": 0.061, "dopants": {"La": {"effective_coordination_number": 5.91, "oxygen_bond_angstrom": 2.456, "share_of_its_oxygens_on_Si": 0.44, "share_of_its_oxygens_on_Hf": 0.6}, "Sc": {"effective_coordination_number": 4.13, "oxygen_bond_angstrom": 2.05, "share_of_its_oxygens_on_Si": 0.69, "share_of_its_oxygens_on_Hf": 0.25}}, "Si_O_Si_bridges": 41, "oxygens_on_one_Si": 14, "O_O_bonds": 0}, "structure_from_the_learned_potentials": {"cell_angstrom": [10.5, 10.5, 29.0], "elements": "Si O O O O O O O O O Si Si O Si O O O O O Si O O Si Si Si O O Si O O O O O Si Si Si Si O O O Si O Si O O Si O Si O O O O O O O Si Si O O Si O Si Si O O Si O O O O O Si Hf Hf O Hf Hf O O O Hf O Hf O O O O O O O O O O O Hf Hf O O O O O O O O O O O Hf O O O Hf O Hf Hf O Hf O O Hf O Hf Hf O O Hf O O Hf O O Hf Hf O Hf O O O Hf O Hf O O Hf La Sc La O O O O O O O Sc O O Sc La O La Sc O O", "tags": "01001000000011111010000110011010001111010101011010101011001001100001111011121212221222222221112211222112122112121211121212221112211121211112122111111111111111111111", "positions_angstrom": [[1.001, 0.464, 6.194], [1.932, 3.076, 14.346], [0.733, 9.462, 5.567], [10.414, 1.648, 5.852], [2.589, 9.285, 12.218], [9.079, 9.995, 8.531], [3.467, 5.588, 7.406], [7.79, 6.24, 5.206], [2.524, 7.428, 5.581], [0.857, 7.606, 7.519], [3.625, 1.691, 6.658], [9.263, 5.832, 5.789], [1.614, 1.233, 12.647], [4.051, 9.502, 11.629], [4.967, 0.171, 12.324], [7.036, 4.177, 20.178], [6.698, 6.316, 11.87], [1.061, 4.887, 7.756], [1.534, 0.634, 15.353], [0.24, 6.236, 8.149], [2.949, 3.075, 7.144], [9.174, 3.035, 7.886], [0.988, 7.881, 5.916], [8.237, 2.739, 11.725], [2.7, 5.261, 10.916], [4.939, 6.402, 5.258], [7.831, 2.153, 5.828], [0.144, 0.941, 11.978], [0.786, 8.92, 9.761], [4.55, 7.909, 7.338], [5.179, 1.711, 10.258], [6.599, 3.22, 7.886], [0.977, 0.293, 7.8], [2.572, 4.368, 8.018], [4.866, 2.009, 15.384], [0.111, 10.23, 9.086], [0.801, 7.552, 10.61], [7.723, 8.672, 10.222], [10.41, 6.859, 5.196], [4.238, 5.565, 11.477], [3.802, 6.824, 6.373], [8.025, 2.437, 10.158], [9.294, 2.764, 6.262], [7.949, 4.877, 9.516], [5.089, 1.95, 5.99], [5.308, 6.789, 11.195], [2.834, 4.276, 9.608], [7.906, 3.385, 8.863], [1.685, 4.639, 11.972], [3.947, 0.714, 7.891], [4.831, 8.111, 11.914], [9.305, 6.053, 7.413], [0.168, 0.746, 10.371], [6.349, 5.993, 7.368], [2.218, 6.755, 10.418], [5.555, 1.597, 11.854], [7.565, 9.588, 8.862], [6.233, 4.165, 5.431], [0.152, 7.555, 12.056], [6.339, 5.727, 5.761], [6.504, 0.295, 8.636], [4.945, 0.508, 9.17], [2.241, 1.511, 14.127], [2.498, 0.951, 5.746], [7.126, 8.416, 7.843], [6.422, 2.822, 6.299], [9.533, 4.225, 5.536], [10.291, 6.532, 9.702], [5.69, 6.954, 9.622], [6.459, 1.747, 15.143], [4.256, 9.789, 10.006], [5.906, 7.376, 8.073], [1.601, 1.272, 19.908], [8.647, 2.773, 19.52], [7.255, 6.908, 19.668], [8.803, 7.063, 23.375], [5.104, 8.446, 19.549], [1.799, 8.318, 21.791], [9.045, 1.643, 17.806], [1.803, 0.343, 21.986], [3.552, 9.73, 22.274], [5.302, 8.318, 21.793], [7.083, 5.398, 18.403], [0.055, 5.914, 23.799], [3.552, 3.107, 23.746], [8.802, 5.591, 21.989], [0.052, 8.353, 23.748], [5.3, 3.067, 21.789], [7.048, 3.106, 23.745], [7.052, 8.356, 23.75], [3.553, 0.667, 23.799], [4.832, 9.325, 17.718], [3.437, 7.087, 19.737], [0.917, 5.431, 14.692], [3.552, 4.478, 22.274], [0.052, 9.728, 22.277], [4.105, 6.093, 14.824], [3.676, 4.342, 20.181], [0.053, 3.105, 23.744], [7.051, 0.666, 23.804], [1.803, 3.068, 21.79], [1.566, 0.946, 17.927], [0.945, 3.665, 16.876], [3.553, 5.916, 23.802], [0.11, 2.525, 19.897], [8.801, 8.318, 21.793], [5.304, 0.342, 21.985], [4.628, 7.584, 15.999], [8.004, 4.053, 12.589], [5.301, 5.592, 21.986], [8.854, 4.376, 18.386], [7.052, 9.729, 22.279], [3.522, 1.741, 19.721], [1.804, 7.063, 23.373], [5.144, 2.837, 19.748], [6.909, 9.46, 20.098], [8.208, 8.155, 15.959], [8.801, 0.342, 21.99], [3.484, 9.555, 20.172], [5.303, 1.814, 23.373], [4.524, 1.287, 16.824], [8.802, 1.814, 23.374], [5.302, 7.064, 23.375], [7.05, 5.917, 23.799], [6.343, 7.919, 15.208], [3.814, 5.507, 18.596], [8.224, 10.133, 15.46], [0.053, 0.666, 23.8], [1.803, 1.815, 23.373], [8.03, 6.259, 16.821], [10.426, 7.25, 19.264], [3.017, 10.271, 16.914], [7.051, 4.479, 22.274], [2.033, 8.806, 17.822], [0.053, 4.479, 22.274], [6.811, 1.76, 19.294], [5.379, 4.187, 18.171], [8.263, 8.927, 17.806], [8.647, 8.27, 19.637], [1.805, 5.593, 21.983], [0.164, 1.939, 16.631], [3.548, 8.357, 23.745], [8.801, 3.068, 21.791], [1.674, 8.27, 19.632], [1.067, 8.64, 13.87], [0.451, 4.063, 13.398], [5.877, 4.723, 13.6], [3.809, 1.237, 14.372], [9.654, 2.305, 14.929], [3.271, 8.93, 15.426], [5.294, 6.782, 17.916], [4.507, 3.583, 15.359], [7.23, 1.511, 12.286], [9.811, 2.385, 12.126], [8.057, 6.645, 10.372], [2.546, 5.788, 17.156], [10.04, 7.716, 15.464], [2.698, 4.692, 15.428], [10.472, 5.778, 16.998], [0.364, 9.866, 20.148], [6.904, 0.468, 17.367], [8.344, 1.041, 14.167], [5.105, 2.952, 12.556], [9.878, 10.433, 12.974]]}, "structure_after_r2SCAN": {"cell_angstrom": [10.5, 10.5, 29.0], "elements": "Si O O O O O O O O O Si Si O Si O O O O O Si O O Si Si Si O O Si O O O O O Si Si Si Si O O O Si O Si O O Si O Si O O O O O O O Si Si O O Si O Si Si O O Si O O O O O Si Hf Hf O Hf Hf O O O Hf O Hf O O O O O O O O O O O Hf Hf O O O O O O O O O O O Hf O O O Hf O Hf Hf O Hf O O Hf O Hf Hf O O Hf O O Hf O O Hf Hf O Hf O O O Hf O Hf O O Hf La Sc La O O O O O O O Sc O O Sc La O La Sc O O", "tags": "01001000000011111010000110011010001111010101011010101011001001100001111011121212221222222221112211222112122112121211121212221112211121211112122111111111111111111111", "positions_angstrom": [[1.001, 0.464, 6.194], [1.856, 3.075, 14.288], [0.733, 9.462, 5.567], [10.414, 1.648, 5.852], [2.516, 9.286, 12.109], [9.079, 9.995, 8.531], [3.467, 5.588, 7.406], [7.79, 6.24, 5.206], [2.524, 7.428, 5.581], [0.857, 7.606, 7.519], [3.625, 1.691, 6.658], [9.263, 5.832, 5.789], [1.583, 1.266, 12.556], [4.003, 9.494, 11.587], [4.873, 0.179, 12.321], [6.875, 4.188, 19.96], [6.681, 6.339, 11.859], [1.061, 4.887, 7.756], [1.38, 0.621, 15.207], [0.24, 6.236, 8.149], [2.949, 3.075, 7.144], [9.174, 3.035, 7.886], [0.988, 7.881, 5.916], [8.175, 2.735, 11.674], [2.686, 5.25, 10.908], [4.939, 6.402, 5.258], [7.831, 2.153, 5.828], [0.111, 0.964, 11.901], [0.771, 8.918, 9.751], [4.55, 7.909, 7.338], [5.135, 1.709, 10.242], [6.599, 3.22, 7.886], [0.977, 0.293, 7.8], [2.572, 4.368, 8.018], [4.791, 2.054, 15.356], [0.108, 10.224, 9.065], [0.79, 7.549, 10.596], [7.715, 8.678, 10.224], [10.41, 6.859, 5.196], [4.223, 5.57, 11.472], [3.802, 6.824, 6.373], [7.976, 2.394, 10.12], [9.294, 2.764, 6.262], [7.96, 4.861, 9.547], [5.089, 1.95, 5.99], [5.288, 6.801, 11.184], [2.844, 4.27, 9.604], [7.906, 3.385, 8.863], [1.664, 4.624, 11.955], [3.947, 0.714, 7.891], [4.793, 8.114, 11.906], [9.305, 6.053, 7.413], [0.168, 0.777, 10.306], [6.349, 5.993, 7.368], [2.203, 6.746, 10.411], [5.479, 1.592, 11.837], [7.565, 9.588, 8.862], [6.233, 4.165, 5.431], [0.093, 7.533, 12.017], [6.339, 5.727, 5.761], [6.504, 0.295, 8.636], [4.944, 0.5, 9.158], [2.16, 1.521, 14.053], [2.498, 0.951, 5.746], [7.126, 8.416, 7.843], [6.422, 2.822, 6.299], [9.533, 4.225, 5.536], [10.282, 6.53, 9.691], [5.679, 6.958, 9.618], [6.369, 1.76, 15.078], [4.272, 9.765, 9.978], [5.906, 7.376, 8.073], [1.472, 1.317, 19.732], [8.498, 2.798, 19.321], [7.184, 6.872, 19.467], [8.661, 7.072, 23.154], [4.95, 8.47, 19.348], [1.657, 8.326, 21.569], [8.902, 1.644, 17.641], [1.66, 0.352, 21.764], [3.41, 9.738, 22.053], [5.16, 8.326, 21.571], [6.934, 5.412, 18.172], [-0.087, 5.922, 23.577], [3.41, 3.116, 23.524], [8.66, 5.6, 21.767], [-0.09, 8.362, 23.526], [5.158, 3.076, 21.568], [6.906, 3.114, 23.523], [6.909, 8.365, 23.529], [3.411, 0.675, 23.578], [4.717, 9.349, 17.504], [3.289, 7.117, 19.554], [0.794, 5.401, 14.596], [3.41, 4.487, 22.053], [-0.09, 9.737, 22.055], [4.032, 6.129, 14.742], [3.536, 4.358, 19.966], [-0.09, 3.114, 23.522], [6.909, 0.675, 23.582], [1.66, 3.077, 21.568], [1.478, 0.983, 17.757], [0.792, 3.64, 16.789], [3.411, 5.925, 23.58], [-0.04, 2.553, 19.709], [8.659, 8.327, 21.571], [5.162, 0.351, 21.763], [4.551, 7.681, 15.837], [7.954, 4.035, 12.557], [5.159, 5.601, 21.764], [8.697, 4.392, 18.174], [6.909, 9.737, 22.057], [3.388, 1.754, 19.595], [1.661, 7.072, 23.151], [5.008, 2.851, 19.511], [6.778, 9.452, 19.871], [8.108, 8.161, 15.759], [8.659, 0.35, 21.768], [3.351, 9.583, 19.955], [5.16, 1.822, 23.151], [4.461, 1.39, 16.829], [8.66, 1.823, 23.153], [5.159, 7.072, 23.153], [6.908, 5.926, 23.577], [6.229, 8.046, 15.016], [3.674, 5.547, 18.412], [8.193, 10.154, 15.343], [-0.09, 0.675, 23.578], [1.661, 1.824, 23.151], [7.832, 6.24, 16.551], [10.31, 7.255, 19.042], [2.935, 10.35, 16.726], [6.908, 4.488, 22.053], [1.949, 8.874, 17.621], [-0.089, 4.488, 22.052], [6.682, 1.765, 19.139], [5.227, 4.224, 17.954], [8.134, 8.877, 17.613], [8.53, 8.253, 19.438], [1.663, 5.602, 21.761], [0.042, 1.932, 16.496], [3.406, 8.366, 23.523], [8.659, 3.076, 21.569], [1.535, 8.295, 19.4], [0.994, 8.674, 13.809], [0.342, 4.021, 13.319], [5.821, 4.721, 13.55], [3.703, 1.204, 14.432], [9.581, 2.368, 14.778], [3.166, 8.981, 15.248], [5.162, 6.832, 17.755], [4.418, 3.614, 15.27], [7.155, 1.514, 12.242], [9.758, 2.394, 12.044], [8.064, 6.661, 10.377], [2.356, 5.779, 17.027], [9.934, 7.7, 15.308], [2.603, 4.742, 15.285], [10.319, 5.745, 16.824], [0.238, 9.88, 19.933], [6.816, 0.429, 17.247], [8.273, 1.061, 14.068], [5.004, 2.922, 12.56], [9.832, 10.458, 12.884]]}, "run_times": ["melt and quench of 2 cells with the learned potential PET-MAD, 64 runs (164 atoms): 2,180 to 5,998 s each on 4 vCPUs (AMD EPYC, Intel Xeon).", "r²SCAN relaxation, 128 runs (164 atoms): 141 to 934 s each on 16 vCPUs (AMD EPYC, Intel Xeon).", "HSE06 single point, 4 runs (164 atoms): 595 to 769 s each on 16 vCPUs (AMD EPYC, Intel Xeon)."]}